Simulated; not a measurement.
{"formula": "K2YbCuCl6", "space_group": "Fm-3m", "property": "Bader charges", "method": {"name": "r²SCAN+rVV10, with Bader's analysis of the density", "program": "our DFT code", "known_error": "In our tests on over 100 crystals, our DFT code's and VASP's mean charges of an element differed by 0.01 e in the median, and by about 0.3 e at most, in perchlorates, where our DFT code's match a calculation with all the electrons."}, "notes": ["A Bader charge is not an oxidation state: in a salt it's usually smaller, and in an alloy it also counts how the atoms share the space.", "Our own script averages the atoms' charges, and gives any maximum of the density on a bond between two like atoms of a non-metal or metalloid to those atoms.", "Electrons between the atoms, as in an electride, count as an atom's unless the density has a maximum there.", "The values leave out spin–orbit coupling.", "The remaining notes are on the crystal's structure and ground state.", "r²SCAN+rVV10 can give a metal moments that are too large, or that the real one lacks, and can choose the wrong order."], "caution": "The crystal's structure or ground state is in some doubt; see the notes after the results.", "structure": {"cell": {"a": 10.095}, "sites": [["K", "8c", 0.25, 0.25, 0.25], ["Yb", "4a", 0, 0, 0], ["Cu", "4b", 0.5, 0.5, 0.5], ["Cl", "24e", 0.2571, 0, 0]], "relaxed_in": "r²SCAN+rVV10", "starting_structure": "a guess, made by putting other elements into another crystal's structure, and relaxing or resizing it with learned potentials"}, "values": {"mean_charges_e": {"K": 0.9, "Yb": 1.89, "Cu": 0.88, "Cl": -0.76}, "mean_basin_volumes_Å3": {"K": 23.2, "Yb": 13.9, "Cu": 10.9, "Cl": 31.0}}, "ground_state": {"method": "r²SCAN+rVV10", "program": "our DFT code", "energy_above_hull_meV_per_atom": 31, "magnetic_order": "ferromagnetic", "kind_of_order_is_decided_in_this_method": false}, "notes_on_the_results": {"notes": ["The remaining notes are on the crystal's structure and ground state.", "r²SCAN binds trivalent Yb too weakly, by about 0.6 eV for each Yb atom beyond its usual error, and divalent YbCl₂ by 0.4, in our tests against measurement. It also puts Yb's filled 4f levels too high, which narrows the gap of a compound of divalent Yb or closes it. r²SCAN binds monovalent Cu in halides too weakly against divalent Cu and the metal, by 0.3 to 0.5 eV for each Cu atom in our tests against measurement. So it makes the real CuCl, CuBr and CuI unstable, and halides with less Cu too stable.", "The magnetic order is undecided, since the lowest states are too close to rank with confidence.", "A distortion to a lower symmetry strains the crystal by up to 0.5% and shifts atoms by up to 0.03 Å, which is averaged out in the structure that is given.", "With an open 4f shell on Yb, the crystal may really have a gap: in our tests r²SCAN left none in NaYbS₂, to which HSE06 gave 2.2 eV."]}, "run_times": {"this_property": ["Our DFT code, r²SCAN+rVV10 single point with Bader charges (10 atoms, 7×7×7 k-mesh, spin-polarised): 90 s on 16 vCPUs (Intel Xeon)."]}}